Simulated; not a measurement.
{"formula": "MgNi2P2", "space_group": "I4/mmm", "property": "band gap", "method": {"name": "HSE06, without phonons or spin–orbit coupling", "program": "dft", "known_error": "In our tests HSE06 closed several narrow gaps, of up to 0.3 eV, and an optical one of 0.75 eV. A zero can also be false where the real crystal has a lower symmetry."}, "structure": {"cell": {"a": 3.817, "c": 8.996}, "sites": [["Mg", "2a", 0, 0, 0], ["Ni", "4d", 0, 0.5, 0.25], ["P", "4e", 0, 0, 0.3792]], "relaxed_in": "r²SCAN", "starting_structure": "a calculated one from the Alexandria database"}, "values": {"band_gap_eV": 0.0}, "ground_state": {"method": "r²SCAN", "program": "dft", "energy_above_hull_meV_per_atom": 22, "band_gap_eV": 0.0, "magnetic_order": "none"}, "run_times": {"this_property": ["HSE06 single point with band energies (5 atoms, 243 k-points, bands at 5 k-points): 12 s on 16 vCPUs (AMD EPYC)."]}}